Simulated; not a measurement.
{"film": "amorphous CaMgSi₂O₆", "guest": "Mo", "charge": "+3", "method": "Plane-wave PAW DFT in our DFT code, at Γ, in fixed periodic cells with one added atom of the guest. Many starts were proposed by a learned potential, and r²SCAN found every structure here, with a cutoff of 330 eV, coarse grids and a held total spin. Energies are single points at those structures, with a free spin and the program's search for lower electronic states, in r²SCAN, r²SCAN+rVV10 and PBEsol at 570 eV, and in HSE06 and DD-PBE0 at 510 eV. (The cutoffs are smooth, and the program's warnings quote their upper ends, 10% higher.) Another method may prefer another site, spin or path than r²SCAN's. DD-PBE0 is PBE0 with 1/ε∞ of exact exchange, here 0.38. A full shell with a wide gap was tested for a magnetic state only in r²SCAN. There is no spin–orbit coupling, and no thermal or zero-point term. A cell's highest filled and lowest empty Kohn–Sham levels are given where they lie at the guest, shifted for its images, which can put them outside the gap.", "cells": "The film is modelled by 6 periodic cells, with no surface, which were chosen from 8 for a low energy, a wide gap and few dangling bonds. First the learned potential PET-MAD-S 1.6 quenched them from the melt at a median rate of about 70 K/ps, with springs to keep hot anions from pairing. r²SCAN, in an earlier build of our DFT code, then aged each by keeping whichever of over 100 local disturbances lowered it, and r²SCAN+rVV10 relaxed it to zero stress. This record uses 2 of them.", "check_against_measurements": "This film and charge haven't been checked. In the method's main check, which it missed, singly charged ions' barriers in SiO₂ and As₂Se₃ were about a quarter too low. Six looser comparisons were from 56% too low to 31% too high, and four disputed or doubtful measurements were missed by factors of 2 to 9.", "known_errors": "Cells' barriers scatter by a median 21% of their mean. A missed chain leaves a barrier too high, and a missed site too low. Searched twice as hard from another seed, 11 barriers under 2.8 eV moved by a mean of 7% (37% at worst). Higher ones are usually too high: 11 moved by a mean of 12% (39% at worst), mostly downwards. The RPA, at r²SCAN's structures, differed from 113 full shells' barriers by a mean of 4%, and VASP's r²SCAN from 14 barriers by 1%. In cells four times as large, 9 barriers at charge +1 moved by a mean of 1.4%, and 3 other saddles weren't found again. Real films have rarer and deeper traps, and other defects, than a few small cells do.", "film_alone": {"atoms_in_a_cell": {"Ca": 11, "Mg": 11, "O": 66, "Si": 22}, "density_g_per_cm3": 2.88, "r²SCAN_permittivity_at_Γ_as_a_median_of_three_cells": {"static": 7.91, "optical": 2.63}, "gap_at_Γ_eV": {"r²SCAN": 4.8, "r²SCAN+rVV10": 4.7, "PBEsol": 4.13, "HSE06": 5.9, "DD-PBE0": 7.95}}, "definitions": "A cell's barrier is the highest top on the lowest chain of hops found that takes the guest from its lowest site to a site at least 10 Å away, and counts from the lowest site. The search, in r²SCAN, pulled the guest from the low sites in many directions, ran elastic bands between some of them, converged the saddles that mattered, and relaxed to both sides of each. The other methods were run only at the first site and r²SCAN's one or two highest tops, so they can miss their own highest. It's that atom's own barrier, with no field and no other defect. The charge is the whole cell's, and the barrier has no correction for its images. The film's strain energy is that of its atoms as they stand, with the guest taken away, over the untouched film. Its lasting change compares the last site with the first, each emptied and relaxed. Two of the film's atoms count as bonded up to 0.33 Å over their covalent radii's sum, unless both are Si, Ge, B or P and they share two or more N, O or C neighbours. A bond is listed as broken or made only if their distance also changes by over 0.5 Å, and a metal's contacts with metals, Si or Ge aren't listed.", "this_charge's_mean_energy_over_the_stablest_at_mid-gap_eV": {"r²SCAN": 0.0, "HSE06": 0.0}, "mean_barrier_eV": {"r²SCAN": 4.28, "r²SCAN+rVV10": 4.26, "PBEsol": 3.99, "HSE06": 4.34, "DD-PBE0": 4.52}, "methods_spread_percent_of_r²SCAN's": 12, "methods_agree_on_the_cells'_order": true, "rates": {"about": "log₁₀ of the rate a second of such a move, from each method's mean barrier, with an assumed prefactor of 10¹³ a second, no field, and the film and the charge unchanged. An error of 0.2 eV is 1.5 powers of ten at 400 °C.", "100 °C": {"r²SCAN": -44.8, "r²SCAN+rVV10": -44.5, "PBEsol": -40.9, "HSE06": -45.6, "DD-PBE0": -48.0, "r²SCAN's_slowest_and_fastest_cells": [-49.2, -40.4]}, "400 °C": {"r²SCAN": -19.0, "r²SCAN+rVV10": -18.9, "PBEsol": -16.9, "HSE06": -19.5, "DD-PBE0": -20.8, "r²SCAN's_slowest_and_fastest_cells": [-21.5, -16.6]}}, "by_cell": {"cell 1": {"search": "9 paths that a learned potential proposed, 310 pulls and 9 bands met 246 sites and 58 converged saddles, in 18,245 force calls, of which the last 2,523 gained little or nothing.", "barrier_eV": {"r²SCAN": 3.96, "r²SCAN+rVV10": 3.94, "PBEsol": 3.67, "HSE06": 3.99, "DD-PBE0": 4.09}, "r²SCAN": {"lowest_site": {"film's_bonds_changed": {"broken": {"Ca–O": 8, "Mg–O": 1}, "made": {"Ca–O": 5, "Mg–O": 1}}, "neighbours_Å": "O 2.09, O 2.11, O 2.13, O 2.16, O 2.21, O 2.23", "guest's_Bader_charge_e": 1.93, "cell's_moment_μB": 3.0, "guest's_Hirshfeld_moment_μB": 2.43, "highest_filled_level": {"over_the_film's_valence_edge_eV": 1.16, "share_on_the_guest": 0.67}, "lowest_empty_level": {"over_the_film's_valence_edge_eV": 3.6, "share_on_the_guest": 0.52}, "film's_strain_energy_eV": 6.22, "atoms_within_3.6_Å_of_the_guest_xyz": "O -0.80 -1.84 0.58; O 0.71 1.98 -0.17; O 1.99 -0.65 0.36; O 0.38 0.28 2.11; O -0.28 -0.34 -2.16; O -2.03 0.57 0.71; Si 1.94 -0.29 1.99; Mg -1.45 -0.78 2.43; Ca -1.07 2.26 2.00; Si -1.78 -0.96 -2.60; O -2.91 -0.27 -1.66; Si -3.33 0.57 -0.33; Ca 0.85 2.09 -2.61; Ca 1.68 -1.76 -2.53; Si -0.58 -3.42 0.72"}, "highest_top": {"distance_from_the_lowest_site_Å": 3.9, "film's_bonds_changed_since_then": {"broken": {"Ca–O": 5, "Mg–O": 2}, "made": {"Ca–O": 7, "Mg–O": 1}}, "neighbours_Å": "O 2.05, O 2.06, O 2.15, O 2.22, O 2.49, O 2.62, O 2.69", "guest's_Bader_charge_e": 1.87, "cell's_moment_μB": 3.0, "guest's_Hirshfeld_moment_μB": 2.43, "highest_filled_level": {"over_the_film's_valence_edge_eV": -0.12, "share_on_the_guest": 0.64}, "lowest_empty_level": {"over_the_film's_valence_edge_eV": 2.24, "share_on_the_guest": 0.72}, "film's_strain_energy_eV": 5.43, "atoms_within_3.6_Å_of_the_guest_xyz": "O -0.84 0.47 1.81; O 1.61 -1.28 0.16; O 1.26 1.69 -0.41; O -0.62 -1.91 0.94; O 0.11 0.50 -2.43; Si 0.24 1.96 -1.66; O -1.16 2.17 -0.87; Si 0.57 -2.58 -0.08; O -2.65 0.07 -0.47; Si -0.88 -1.15 2.45; O 0.13 -2.50 -1.61; Si -2.72 1.59 -1.01; Si -0.89 2.02 2.54"}, "hops": [{"top_eV": 3.11, "neighbours_at_the_top_Å": "O 1.98, O 2.00, O 2.05, O 2.30", "next_site_eV": 1.8, "neighbours_there_Å": "O 2.04, O 2.12, O 2.18, O 2.20, O 2.20, O 2.24", "guest_moves_Å": 2.5, "film's_largest_move_Å": 1.8, "lesser_sites_passed": 1}, {"top_eV": 3.96, "neighbours_at_the_top_Å": "O 2.05, O 2.06, O 2.15, O 2.22, O 2.49, O 2.62, O 2.69", "next_site_eV": 1.53, "neighbours_there_Å": "O 2.05, O 2.11, O 2.17, O 2.17, O 2.45", "guest_moves_Å": 5.7, "film's_largest_move_Å": 3.7, "lesser_sites_passed": 7}, {"top_eV": 2.64, "neighbours_at_the_top_Å": "O 1.95, O 1.98, O 1.99", "next_site_eV": 1.53, "neighbours_there_Å": "O 2.05, O 2.13, O 2.16, O 2.19, O 2.21, O 2.22", "guest_moves_Å": 2.4, "film's_largest_move_Å": 1.5, "lesser_sites_passed": 6}, {"top_eV": 3.09, "top_is": "the highest point of a pull or a band, as no saddle converged", "neighbours_at_the_top_Å": "O 1.96, O 2.04, O 2.10, O 2.12, O 2.37", "next_site_eV": 1.54, "neighbours_there_Å": "O 2.07, O 2.10, O 2.17, O 2.20, O 2.21, O 2.29", "guest_moves_Å": 1.2, "film's_largest_move_Å": 1.2, "lesser_sites_passed": 2}, {"top_eV": 3.2, "neighbours_at_the_top_Å": "O 2.08, O 2.12, O 2.13, O 2.20, O 2.26, O 2.57", "next_site_eV": 1.54, "neighbours_there_Å": "O 2.06, O 2.10, O 2.14, O 2.15, O 2.24, O 2.26", "guest_moves_Å": 1.7, "film's_largest_move_Å": 1.2, "lesser_sites_passed": 5}, {"top_eV": 3.87, "neighbours_at_the_top_Å": "O 1.92, O 1.96, O 1.99, O 2.31", "next_site_eV": 1.51, "neighbours_there_Å": "O 2.06, O 2.09, O 2.13, O 2.15, O 2.29", "guest_moves_Å": 4.5, "film's_largest_move_Å": 2.8, "lesser_sites_passed": 2}], "film's_bonds_changed_at_the_end": {"broken": {"Ca–O": 21, "Mg–O": 2, "Si–O": 2}, "made": {"Ca–O": 17, "Mg–O": 2, "Si–O": 2}}, "lasting_change_in_the_film_eV": 0.96}}, "cell 2": {"search": "5 paths that a learned potential proposed, 563 pulls (77 of them drawing together atoms of the film that had lost a bond) and 19 bands met 421 sites and 37 converged saddles, in 29,606 force calls, of which the last 7,814 gained little or nothing.", "barrier_eV": {"r²SCAN": 4.6, "r²SCAN+rVV10": 4.58, "PBEsol": 4.31, "HSE06": 4.7, "DD-PBE0": 4.95}, "r²SCAN": {"lowest_site": {"film's_bonds_changed": {"broken": {"Ca–O": 12, "Mg–O": 7, "Si–O": 4}, "made": {"Ca–O": 13, "Mg–O": 12, "Si–O": 3}}, "neighbours_Å": "O 2.07, O 2.14, O 2.17, O 2.22, O 2.22, O 2.27", "guest's_Bader_charge_e": 1.92, "cell's_moment_μB": 3.0, "guest's_Hirshfeld_moment_μB": 2.48, "highest_filled_level": {"over_the_film's_valence_edge_eV": 0.73, "share_on_the_guest": 0.67}, "lowest_empty_level": {"over_the_film's_valence_edge_eV": 3.52, "share_on_the_guest": 0.37}, "film's_strain_energy_eV": 6.19, "atoms_within_3.6_Å_of_the_guest_xyz": "O 1.80 -0.86 -0.54; O -0.79 -1.61 1.18; O 0.68 1.56 -1.36; O -2.01 0.50 0.81; O 1.44 1.37 1.00; O -1.46 -0.59 -1.65; Si -2.34 -1.04 1.22; Si 1.81 2.18 -0.36; Mg -1.00 2.64 -1.32; O -0.75 3.09 0.55; Mg -1.74 2.01 1.95; Si 2.38 -1.12 -2.04; Si -2.39 -2.04 -1.47; O -0.24 1.50 3.12; O 1.53 -0.35 -3.20; Ca 3.41 0.15 1.14; O 2.17 -1.86 2.19; O -3.15 -1.75 -0.03"}, "highest_top": {"distance_from_the_lowest_site_Å": 1.2, "film's_bonds_changed_since_then": {"broken": {"Ca–O": 4, "Mg–O": 3, "Si–O": 1}, "made": {"Ca–O": 6, "Mg–O": 1, "Si–O": 1}}, "neighbours_Å": "O 2.06, O 2.06, O 2.07, O 2.23, O 2.27", "guest's_Bader_charge_e": 1.85, "cell's_moment_μB": 3.0, "guest's_Hirshfeld_moment_μB": 2.48, "highest_filled_level": {"over_the_film's_valence_edge_eV": 0.05, "share_on_the_guest": 0.67}, "lowest_empty_level": {"over_the_film's_valence_edge_eV": 2.0, "share_on_the_guest": 0.63}, "film's_strain_energy_eV": 7.3, "atoms_within_3.6_Å_of_the_guest_xyz": "O -0.32 -1.23 -1.62; O 1.35 1.15 -1.06; O 0.00 -1.06 1.78; O -2.04 -0.79 0.43; O -0.30 1.95 1.13; Si -1.37 -1.91 1.37; Mg -0.40 0.69 2.63; Mg -0.06 2.72 -0.82; O 2.41 1.03 1.30; Si 2.65 1.67 -0.13; Si -0.96 -0.33 -3.00; O -0.84 -3.07 0.29; Si -1.01 -2.80 -1.37; O 2.91 -1.77 -0.08; O -0.05 0.95 -3.32; O -2.40 0.24 -2.49"}, "hops": [{"top_eV": 1.57, "neighbours_at_the_top_Å": "O 2.07, O 2.10, O 2.12, O 2.20, O 2.26, O 2.33", "next_site_eV": 0.13, "neighbours_there_Å": "O 2.06, O 2.13, O 2.18, O 2.21, O 2.26, O 2.30", "guest_moves_Å": 0.0, "film's_largest_move_Å": 2.6, "lesser_sites_passed": 4}, {"top_eV": 4.6, "neighbours_at_the_top_Å": "O 2.06, O 2.06, O 2.07, O 2.23, O 2.27", "next_site_eV": 0.98, "neighbours_there_Å": "O 2.07, O 2.09, O 2.12, O 2.20, O 2.26, O 2.29", "guest_moves_Å": 4.0, "film's_largest_move_Å": 2.1, "lesser_sites_passed": 3}, {"top_eV": 2.06, "neighbours_at_the_top_Å": "O 2.02, O 2.13, O 2.15, O 2.17, O 2.21", "next_site_eV": 0.86, "neighbours_there_Å": "O 2.06, O 2.11, O 2.18, O 2.19, O 2.20, O 2.21", "guest_moves_Å": 0.3, "film's_largest_move_Å": 1.6}, {"top_eV": 4.19, "top_is": "the highest point of a pull or a band, as no saddle converged", "neighbours_at_the_top_Å": "O 2.06, O 2.09, O 2.18, O 2.20, O 2.25, O 2.50", "next_site_eV": 1.98, "neighbours_there_Å": "O 1.98, O 2.01, O 2.13, O 2.17, O 2.79", "guest_moves_Å": 1.6, "film's_largest_move_Å": 1.4, "lesser_sites_passed": 1}, {"top_eV": 3.67, "top_is": "the highest point of a pull or a band, as no saddle converged", "neighbours_at_the_top_Å": "O 2.00, O 2.14, O 2.19, O 2.30, O 2.40", "next_site_eV": 0.28, "neighbours_there_Å": "O 2.09, O 2.12, O 2.13, O 2.14, O 2.23, O 2.28", "guest_moves_Å": 3.7, "film's_largest_move_Å": 3.0, "lesser_sites_passed": 2}, {"top_eV": 2.8, "neighbours_at_the_top_Å": "O 1.95, O 2.08, O 2.10, O 2.19, O 2.56, O 2.61, Ca 3.17", "next_site_eV": 1.85, "neighbours_there_Å": "O 1.98, O 2.00, O 2.14, O 2.16, O 2.33, O 2.34, Ca 2.89", "guest_moves_Å": 3.2, "film's_largest_move_Å": 2.1, "lesser_sites_passed": 2}], "film's_bonds_changed_at_the_end": {"broken": {"Ca–O": 11, "Mg–O": 8, "Si–O": 3}, "made": {"Ca–O": 15, "Mg–O": 7, "Si–O": 3}}, "lasting_change_in_the_film_eV": -1.07}}}, "doubts": ["Some of these results are doubtful; see the notes after them."], "notes_on_the_results": {"doubts": ["In cell 1 the guest leaves the film damaged, so a lower way probably exists, which may be a collective one."]}, "run_times": ["further relaxations at one charge, in r²SCAN at the searches' cutoff, in our DFT code, 2 runs (111 atoms): 120 to 159 s each on one H100.", "a stretch of the search for hops, in r²SCAN at the searches' cutoff, in our DFT code, 5 runs (111 atoms): 569 to 4,217 s each on one H100.", "searches for saddles and their ends with a learned potential, and not DFT, 4 runs (111 atoms): 798 to 1,001 s each on one shared H100.", "saddles from proposed paths, in r²SCAN at the searches' cutoff, in our DFT code, 2 runs (111 atoms): 263 to 417 s each on one H100.", "single points in r²SCAN, with the search for lower states, in our DFT code, 8 runs (110 to 111 atoms): 90 to 636 s each on 8 vCPUs (AMD EPYC 9755).", "single points in r²SCAN, then r²SCAN+rVV10, then PBEsol, with the search for lower states, in our DFT code, 5 runs (111 atoms): 152 to 271 s each on 8 vCPUs (AMD EPYC 9755).", "single points in HSE06, then DD-PBE0, with the search for lower states, in our DFT code, 5 runs (111 atoms): 25 to 46 s each on one H100.", "relaxations of the film with the guest taken out, in r²SCAN at the searches' cutoff, in our DFT code, 2 runs (110 atoms): 340 to 418 s each on 4 vCPUs (AMD EPYC 9755).", "bands that could complete a lower chain, in r²SCAN at the searches' cutoff, in our DFT code (111 atoms): 105 s on one H100."]}